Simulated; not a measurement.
{"formula": "Rb2ReBr5F", "space_group": "I4mm", "property": "magnetic ordering temperature, exchange couplings and magnons", "method": {"name": "r²SCAN+rVV10 fit to collinear orders' energies, with a classical Monte Carlo", "program": "The DFT code and UppASD 6.0.2", "known_error": "On insulators in our tests, it came within a quarter of the measured ordering temperature for 8 of 17, and was mostly too high."}, "notes": ["The couplings are from the energies of collinear orders, with the relaxed crystal held. 10 runs were made, in cells of up to 36 atoms. The k-meshes have 9 to 32 points.", "The Curie–Weiss temperature is much rougher than an ordering temperature, and can have the wrong sign where couplings compete.", "A coupling's neighbours are the number of such pairs that an atom of its first site has, on average.", "With the same couplings, quantum spins S would have mean-field and Curie–Weiss temperatures (S + 1)/S times as large as these classical ones.", "The values leave out spin–orbit coupling.", "The remaining notes are on the crystal's structure and ground state.", "Without a U, the gap in r²SCAN+rVV10 of a compound with moments on an open d shell can be several times too narrow.", "The magnetic orders were compared without spin–orbit coupling, which is strong on Re, and can change which is lowest.", "r²SCAN+rVV10 can choose the wrong magnetic order, or give one to a crystal that really has none."], "caution": "Some of these results are doubtful; see the notes after them.", "structure": {"cell": {"a": 7.353, "c": 10.092}, "sites": [["Rb", "4b", 0, 0.5, 0], ["Re", "2a", 0, 0, 0.2484], ["Br", "2a", 0, 0, 0.0007], ["Br", "8c", 0.2422, 0.2422, 0.2512], ["F", "2a", 0, 0, 0.4415]], "relaxed_in": "r²SCAN+rVV10", "starting_structure": "a calculated one from the Alexandria database"}, "values": {"neel_temperature_K": 13, "mean_field_temperature_K": 32, "curie_weiss_temperature_K": -64, "model_keeps_the_order": true, "magnon_bandwidth_meV": 8.3, "fastest_magnon_speed_km_per_s": 6.5, "mean_spins_with_what_they_induce_μB": {"Re": 3.0}, "chief_couplings": [{"pair": "Re–Re", "distance_Å": 7.25, "neighbours": 8, "spins": "half opposed", "J_meV": -1.01}, {"pair": "Re–Re", "distance_Å": 7.35, "neighbours": 4, "spins": "opposed", "J_meV": -2.1}]}, "ground_state": {"method": "r²SCAN+rVV10", "program": "dft", "energy_above_hull_meV_per_atom": 36, "magnetic_order": "antiferromagnetic"}, "notes_on_the_results": {"notes": ["They are fitted to E = −Σ J e·e over pairs of unit vectors, so a positive J favours parallel spins. There are 2 couplings, out to 7.4 Å, which take in those of longer bonds. The fit misses the energies by 0.01 meV per spin, where those energies span 12 meV per spin.", "All of one atom's couplings add up to: Re +8.39 meV. In such a sum each counts as positive where it favours this order. In the model, parallel spins lie 12 meV per spin above this order, with the structure held.", "In the model this order is stable against every small turn, so no spiral, canting or other order lies lower.", "In one direction its order has next to no stiffness, since its layers or chains are hardly coupled or since couplings cancel, and a lone layer or chain of such spins never quite orders. So the Monte Carlo's figure is only an estimate: the temperature at which the order spreads across the finite sample that was simulated, or across one of its layers. Whether and where the real crystal orders would depend on its anisotropy and on quantum fluctuations, which are left out. Couplings that oppose this order cancel 32% of those that favour it. The Monte Carlo's figure is sensitive to errors in that share.", "The magnons are from linear spin-wave theory without anisotropy. The long waves' speed in the slowest direction couldn't be settled."]}, "run_times": {"this_property": ["r²SCAN+rVV10 single point, 8 runs (spin-polarised): from 13 s (18 atoms, 32 k-points) to 31 s (36 atoms, 12 k-points) on 16 vCPUs (Intel Xeon), summing to 2.3 min.", "r²SCAN+rVV10 single point, 2 runs (18 atoms, 3×3×3 k-mesh, spin-polarised): 27 to 31 s each on 4 vCPUs (Intel Xeon).", "UppASD, classical Heisenberg Monte Carlo temperature scan with the model's ground state and spin waves (2 spins and 12 couplings per cell, supercells of some thousands of spins): 51 s on 16 vCPUs (AMD EPYC).", "Together these used 55 vCPU-minutes."]}}